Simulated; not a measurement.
{"series": "Capture at the (+1/0) level of defects on a site of O in orthorhombic Si₂N₂O", "what_changes": "the atom that is put in", "about": "These values are gathered from the members' own records, and the series may have further members that aren't given here. A pair of members is compared in the methods that have both. The methods disagree on it if two put it in opposite orders, each by more than any stated margin, and it's otherwise too close to tell if one is within that margin. Signs are counted likewise. A percentage is null where the mean size is within the margin. Agreement between methods doesn't show that they're right.", "quantities": [{"quantity": "the level above the valence band, in eV", "methods_and_checks": ["DFT, in supercells of 120 to 224 sites, with the screened hybrid HSE06, r²SCAN with 1/ε∞ of exact exchange (DD-r²SCAN), the middle-range hybrid HISS and plain r²SCAN. Each has its own band edges and its own curves, along the line between the two charges' minima. A small v is a vacancy. HSE06's levels passed their lab check, missing 55 measured ones, mostly in Si, Ge and GaN, by 0.13 eV on average (10% of the gap), while HISS's and r²SCAN's failed it. HSE06's differences within a host missed by 0.14 eV, nearly their own mean size, its only three in oxides were about 0.4 eV too shallow, and no gate oxide or silicon nitride was checked."], "members": [{"member": "v_O", "note": "+1 is never the stable charge.", "HSE06": 0.98, "DD-r²SCAN": 1.99, "HISS": 1.54, "r²SCAN": 0.44}, {"member": "N_O", "note": "Its own record has further notes. It's outside the gap in r²SCAN.", "HSE06": 0.33, "DD-r²SCAN": 1.14, "HISS": 0.72, "r²SCAN": -0.11}, {"member": "F_O", "note": "0 is never the stable charge. Its own record has further notes.", "HSE06": 4.5, "DD-r²SCAN": 5.27, "HISS": 5.03, "r²SCAN": 3.78}], "agreement": {"margin": 0.03, "all methods": {"on_each_member's_sign": {"agree": 2, "disagree": 1}, "on_each_pair's_order": {"agree": 3, "disagree": 0}}, "DD-r²SCAN against HSE06": {"on_each_member's_sign": {"agree": 3, "disagree": 0}, "on_each_pair's_order": {"agree": 3, "disagree": 0}, "mean_difference": 0.863, "mean_absolute_difference_as_percent_of_the_mean_size": 44.6, "mean_absolute_difference_in_changes_between_members_as_percent_of_their_mean_size": 5.8}, "HISS against HSE06": {"on_each_member's_sign": {"agree": 3, "disagree": 0}, "on_each_pair's_order": {"agree": 3, "disagree": 0}, "mean_difference": 0.493, "mean_absolute_difference_as_percent_of_the_mean_size": 25.5, "mean_absolute_difference_in_changes_between_members_as_percent_of_their_mean_size": 4.1}, "r²SCAN against HSE06": {"on_each_member's_sign": {"agree": 2, "disagree": 1}, "on_each_pair's_order": {"agree": 3, "disagree": 0}, "mean_difference": -0.567, "mean_absolute_difference_as_percent_of_the_mean_size": 29.3, "mean_absolute_difference_in_changes_between_members_as_percent_of_their_mean_size": 6.7}}}, {"quantity": "the mean of the two charges' relaxation energies, in eV", "methods_and_checks": ["DFT, in supercells of 120 to 224 sites, with the screened hybrid HSE06, r²SCAN with 1/ε∞ of exact exchange (DD-r²SCAN), the middle-range hybrid HISS and plain r²SCAN. Each has its own band edges and its own curves, along the line between the two charges' minima. A small v is a vacancy. These missed their lab check: 20 in HSE06, mostly in GaN, were too large by 0.17 eV on average (53% of their mean), as an offset and not a factor, though changes within a host were good to 28%."], "members": [{"member": "v_O", "note": "+1 is never the stable charge. r²SCAN's rests on an extended curve.", "HSE06": 1.55, "DD-r²SCAN": 1.77, "HISS": 1.8, "r²SCAN": 1.4}, {"member": "N_O", "note": "Its own record has further notes. HSE06's rests on an extended curve.", "HSE06": 0.92, "DD-r²SCAN": 1.12, "HISS": 1.16}, {"member": "F_O", "note": "0 is never the stable charge. Its own record has further notes. HSE06's, DD-r²SCAN's, HISS's and r²SCAN's rest on an extended curve.", "HSE06": 2.91, "DD-r²SCAN": 3.0, "HISS": 3.01, "r²SCAN": 2.83}], "agreement": {"margin": 0.03, "all methods": {"on_each_member's_sign": {"agree": 3, "disagree": 0}, "on_each_pair's_order": {"agree": 3, "disagree": 0}}, "DD-r²SCAN against HSE06": {"on_each_member's_sign": {"agree": 3, "disagree": 0}, "on_each_pair's_order": {"agree": 3, "disagree": 0}, "mean_difference": 0.17, "mean_absolute_difference_as_percent_of_the_mean_size": 9.5, "mean_absolute_difference_in_changes_between_members_as_percent_of_their_mean_size": 6.5}, "HISS against HSE06": {"on_each_member's_sign": {"agree": 3, "disagree": 0}, "on_each_pair's_order": {"agree": 3, "disagree": 0}, "mean_difference": 0.197, "mean_absolute_difference_as_percent_of_the_mean_size": 11.0, "mean_absolute_difference_in_changes_between_members_as_percent_of_their_mean_size": 7.5}, "r²SCAN against HSE06": {"on_each_member's_sign": {"agree": 2, "disagree": 0}, "on_each_pair's_order": {"agree": 1, "disagree": 0}, "mean_difference": -0.115, "mean_absolute_difference_as_percent_of_the_mean_size": 5.2, "mean_absolute_difference_in_changes_between_members_as_percent_of_their_mean_size": 5.1}}}, {"quantity": "the classical barrier to capturing an electron, in eV, where the level is in the gap and the curves give one under 2.5", "methods_and_checks": ["DFT, in supercells of 120 to 224 sites, with the screened hybrid HSE06, r²SCAN with 1/ε∞ of exact exchange (DD-r²SCAN), the middle-range hybrid HISS and plain r²SCAN. Each has its own band edges and its own curves, along the line between the two charges' minima. A small v is a vacancy. These missed their lab check: half of 16 in HSE06 were 0.12 to 2.3 eV where the measured activation energy is under 0.09, so a high one doesn't show that the real capture is slow."], "members": [{"member": "v_O", "note": "+1 is never the stable charge. HSE06's and DD-r²SCAN's rest on an extended curve."}, {"member": "N_O", "note": "Its own record has further notes. HSE06's is over 2.5."}, {"member": "F_O", "note": "0 is never the stable charge. Its own record has further notes. HSE06's, DD-r²SCAN's, HISS's and r²SCAN's rest on an extended curve.", "DD-r²SCAN": 0.06}]}, {"quantity": "the classical barrier to capturing a hole, in eV, where the level is in the gap and the curves give one under 2.5", "methods_and_checks": ["DFT, in supercells of 120 to 224 sites, with the screened hybrid HSE06, r²SCAN with 1/ε∞ of exact exchange (DD-r²SCAN), the middle-range hybrid HISS and plain r²SCAN. Each has its own band edges and its own curves, along the line between the two charges' minima. A small v is a vacancy. These missed their lab check: half of 16 in HSE06 were 0.12 to 2.3 eV where the measured activation energy is under 0.09, so a high one doesn't show that the real capture is slow."], "members": [{"member": "v_O", "note": "+1 is never the stable charge. DD-r²SCAN's and r²SCAN's rest on an extended curve.", "HSE06": 0.03, "DD-r²SCAN": 0.05, "HISS": 0.0}, {"member": "N_O", "note": "Its own record has further notes. DD-r²SCAN's rests on an extended curve.", "HSE06": 0.09, "DD-r²SCAN": 0.0, "HISS": 0.04}, {"member": "F_O", "note": "0 is never the stable charge. Its own record has further notes."}]}]}